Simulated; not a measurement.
{"series": "A free film of a compound in the phase tetragonal (P4₂/nmc) with (001) faces, 6 layers of cations thick, at its crystal's own lattice, with 1 × (O replaced by 2 Cl) on each face of the cell", "what_changes": "the compound", "about": "These values are gathered from the members' own records, and the series may have further members that aren't given here. A pair of members is compared in the methods that have both. The methods disagree on it if two put it in opposite orders, each by more than any stated margin, and it's otherwise too close to tell if one is within that margin. Signs are counted likewise. A percentage is null where the mean size is within the margin. Agreement between methods doesn't show that they're right.", "quantities": [{"quantity": "the mean surface energy of its two faces, against free HCl and H2O at 0 K, in J/m²", "methods_and_checks": ["Single points, in VASP unless another code is named, on r²SCAN+rVV10 structures that the learned potential PET-MAD searched, at 0 K with static nuclei. One-shot HSE06 is HSE06's energy and levels on r²SCAN+rVV10's orbitals, without self-consistency. It hasn't been checked against measurements. A search with twice the effort, from another seed, found a lower form, by over 0.02 J/m², in 3 of 34 films with an ending or moved ions that keep their phase. The largest gain was 0.09 J/m², or 8% of their mean surface energy. The records give the forms so found, but a film with no such start may have missed as much."], "members": [{"member": "HfO2", "note": "A film that we count as having left this phase is 0.89 J/m² lower in r²SCAN+rVV10. Any faces with which it leaves its phase are passed over, so its faces needn't be those that it has at other thicknesses. The bare film that its change counts from is only metastable, 0.19 J/m² over one that has left the phase, in r²SCAN+rVV10.", "r²SCAN+rVV10": 1.545, "r²SCAN": 1.461, "PBEsol": 1.287, "LDA": 1.252, "one-shot HSE06": 1.368, "HSE06": 1.36}, {"member": "ZrO2", "note": "A film that we count as having left this phase is 0.63 J/m² lower in r²SCAN+rVV10. Any faces with which it leaves its phase are passed over, so its faces needn't be those that it has at other thicknesses. The bare film that its change counts from is only metastable, 0.03 J/m² over one that has left the phase, in r²SCAN+rVV10."}, {"member": "Hf0.5Zr0.5O2", "note": "A film that we count as having left this phase is 0.76 J/m² lower in r²SCAN+rVV10. Any faces with which it leaves its phase are passed over, so its faces needn't be those that it has at other thicknesses. The bare film that its change counts from is only metastable, 0.13 J/m² over one that has left the phase, in r²SCAN+rVV10."}]}, {"quantity": "the film's energy over the compound's usual crystal, against free HCl and H2O at 0 K, in meV per cation", "methods_and_checks": ["Single points, in VASP unless another code is named, on r²SCAN+rVV10 structures that the learned potential PET-MAD searched, at 0 K with static nuclei. One-shot HSE06 is HSE06's energy and levels on r²SCAN+rVV10's orbitals, without self-consistency. It hasn't been checked against measurements. A search with twice the effort, from another seed, found a lower form, by over 0.02 J/m², in 3 of 34 films with an ending or moved ions that keep their phase. The largest gain was 0.09 J/m², or 8% of their mean surface energy. The records give the forms so found, but a film with no such start may have missed as much."], "members": [{"member": "HfO2", "note": "A film that we count as having left this phase is 0.89 J/m² lower in r²SCAN+rVV10. Any faces with which it leaves its phase are passed over, so its faces needn't be those that it has at other thicknesses. The bare film that its change counts from is only metastable, 0.19 J/m² over one that has left the phase, in r²SCAN+rVV10.", "r²SCAN+rVV10": 536.4, "r²SCAN": 534.0, "PBEsol": 475.3, "LDA": 445.7, "one-shot HSE06": 517.2, "HSE06": 514.3}, {"member": "ZrO2", "note": "A film that we count as having left this phase is 0.63 J/m² lower in r²SCAN+rVV10. Any faces with which it leaves its phase are passed over, so its faces needn't be those that it has at other thicknesses. The bare film that its change counts from is only metastable, 0.03 J/m² over one that has left the phase, in r²SCAN+rVV10."}, {"member": "Hf0.5Zr0.5O2", "note": "A film that we count as having left this phase is 0.76 J/m² lower in r²SCAN+rVV10. Any faces with which it leaves its phase are passed over, so its faces needn't be those that it has at other thicknesses. The bare film that its change counts from is only metastable, 0.13 J/m² over one that has left the phase, in r²SCAN+rVV10."}]}, {"quantity": "the film's gap, in eV", "methods_and_checks": ["Single points, in VASP unless another code is named, on r²SCAN+rVV10 structures that the learned potential PET-MAD searched, at 0 K with static nuclei. One-shot HSE06 is HSE06's energy and levels on r²SCAN+rVV10's orbitals, without self-consistency. The crystals' ionisation energies in HSE06, one-shot or self-consistent, against 9 from photoemission on oxides and GaN: 7% off on average (our mark is 10%), and 3 are too large in size; the changes between them are 71% off (mark 50%), and 24 of 27 go the right way. This missed our marks. A search with twice the effort, from another seed, found a lower form, by over 0.02 J/m², in 3 of 34 films with an ending or moved ions that keep their phase. The largest gain was 0.09 J/m², or 8% of their mean surface energy. The records give the forms so found, but a film with no such start may have missed as much. One-shot gaps are wider than self-consistent ones by 10% in TiO2, 32% in CeO2, and within 5% of them in our other compounds that had both."], "members": [{"member": "HfO2", "note": "A film that we count as having left this phase is 0.89 J/m² lower in r²SCAN+rVV10. Any faces with which it leaves its phase are passed over, so its faces needn't be those that it has at other thicknesses. The bare film that its change counts from is only metastable, 0.19 J/m² over one that has left the phase, in r²SCAN+rVV10.", "r²SCAN+rVV10": 3.55, "one-shot HSE06": 4.63, "HSE06": 4.51}, {"member": "ZrO2", "note": "A film that we count as having left this phase is 0.63 J/m² lower in r²SCAN+rVV10. Any faces with which it leaves its phase are passed over, so its faces needn't be those that it has at other thicknesses. The bare film that its change counts from is only metastable, 0.03 J/m² over one that has left the phase, in r²SCAN+rVV10."}, {"member": "Hf0.5Zr0.5O2", "note": "A film that we count as having left this phase is 0.76 J/m² lower in r²SCAN+rVV10. Any faces with which it leaves its phase are passed over, so its faces needn't be those that it has at other thicknesses. The bare film that its change counts from is only metastable, 0.13 J/m² over one that has left the phase, in r²SCAN+rVV10."}]}, {"quantity": "the crystal's ionisation energy through the film's faces, as their mean, in eV", "methods_and_checks": ["Single points, in VASP unless another code is named, on r²SCAN+rVV10 structures that the learned potential PET-MAD searched, at 0 K with static nuclei. One-shot HSE06 is HSE06's energy and levels on r²SCAN+rVV10's orbitals, without self-consistency. The crystals' ionisation energies in HSE06, one-shot or self-consistent, against 9 from photoemission on oxides and GaN: 7% off on average (our mark is 10%), and 3 are too large in size; the changes between them are 71% off (mark 50%), and 24 of 27 go the right way. This missed our marks. A search with twice the effort, from another seed, found a lower form, by over 0.02 J/m², in 3 of 34 films with an ending or moved ions that keep their phase. The largest gain was 0.09 J/m², or 8% of their mean surface energy. The records give the forms so found, but a film with no such start may have missed as much. One-shot gaps are wider than self-consistent ones by 10% in TiO2, 32% in CeO2, and within 5% of them in our other compounds that had both."], "members": [{"member": "HfO2", "note": "A film that we count as having left this phase is 0.89 J/m² lower in r²SCAN+rVV10. Any faces with which it leaves its phase are passed over, so its faces needn't be those that it has at other thicknesses. The bare film that its change counts from is only metastable, 0.19 J/m² over one that has left the phase, in r²SCAN+rVV10.", "r²SCAN+rVV10": 9.25, "one-shot HSE06": 9.96, "HSE06": 10.0}, {"member": "ZrO2", "note": "A film that we count as having left this phase is 0.63 J/m² lower in r²SCAN+rVV10. Any faces with which it leaves its phase are passed over, so its faces needn't be those that it has at other thicknesses. The bare film that its change counts from is only metastable, 0.03 J/m² over one that has left the phase, in r²SCAN+rVV10."}, {"member": "Hf0.5Zr0.5O2", "note": "A film that we count as having left this phase is 0.76 J/m² lower in r²SCAN+rVV10. Any faces with which it leaves its phase are passed over, so its faces needn't be those that it has at other thicknesses. The bare film that its change counts from is only metastable, 0.13 J/m² over one that has left the phase, in r²SCAN+rVV10."}]}, {"quantity": "the energy of the change from the bare film, against free HCl and H2O at 0 K, in eV for each (O replaced by 2 Cl)", "methods_and_checks": ["Single points, in VASP unless another code is named, on r²SCAN+rVV10 structures that the learned potential PET-MAD searched, at 0 K with static nuclei. One-shot HSE06 is HSE06's energy and levels on r²SCAN+rVV10's orbitals, without self-consistency. It hasn't been checked against measurements. A search with twice the effort, from another seed, found a lower form, by over 0.02 J/m², in 3 of 34 films with an ending or moved ions that keep their phase. The largest gain was 0.09 J/m², or 8% of their mean surface energy. The records give the forms so found, but a film with no such start may have missed as much."], "members": [{"member": "HfO2", "note": "A film that we count as having left this phase is 0.89 J/m² lower in r²SCAN+rVV10. Any faces with which it leaves its phase are passed over, so its faces needn't be those that it has at other thicknesses. The bare film that its change counts from is only metastable, 0.19 J/m² over one that has left the phase, in r²SCAN+rVV10.", "r²SCAN+rVV10": -0.364, "r²SCAN": -0.038, "PBEsol": -0.248, "LDA": -0.787, "one-shot HSE06": 0.055, "HSE06": 0.049}, {"member": "ZrO2", "note": "A film that we count as having left this phase is 0.63 J/m² lower in r²SCAN+rVV10. Any faces with which it leaves its phase are passed over, so its faces needn't be those that it has at other thicknesses. The bare film that its change counts from is only metastable, 0.03 J/m² over one that has left the phase, in r²SCAN+rVV10."}, {"member": "Hf0.5Zr0.5O2", "note": "A film that we count as having left this phase is 0.76 J/m² lower in r²SCAN+rVV10. Any faces with which it leaves its phase are passed over, so its faces needn't be those that it has at other thicknesses. The bare film that its change counts from is only metastable, 0.13 J/m² over one that has left the phase, in r²SCAN+rVV10."}]}, {"quantity": "the mean surface stress, in N/m", "methods_and_checks": ["Single points, in VASP unless another code is named, on r²SCAN+rVV10 structures that the learned potential PET-MAD searched, at 0 K with static nuclei. One-shot HSE06 is HSE06's energy and levels on r²SCAN+rVV10's orbitals, without self-consistency. It hasn't been checked against measurements. A search with twice the effort, from another seed, found a lower form, by over 0.02 J/m², in 3 of 34 films with an ending or moved ions that keep their phase. The largest gain was 0.09 J/m², or 8% of their mean surface energy. The records give the forms so found, but a film with no such start may have missed as much."], "members": [{"member": "HfO2", "note": "A film that we count as having left this phase is 0.89 J/m² lower in r²SCAN+rVV10. Any faces with which it leaves its phase are passed over, so its faces needn't be those that it has at other thicknesses. The bare film that its change counts from is only metastable, 0.19 J/m² over one that has left the phase, in r²SCAN+rVV10.", "r²SCAN+rVV10": -5.85}, {"member": "ZrO2", "note": "A film that we count as having left this phase is 0.63 J/m² lower in r²SCAN+rVV10. Any faces with which it leaves its phase are passed over, so its faces needn't be those that it has at other thicknesses. The bare film that its change counts from is only metastable, 0.03 J/m² over one that has left the phase, in r²SCAN+rVV10."}, {"member": "Hf0.5Zr0.5O2", "note": "A film that we count as having left this phase is 0.76 J/m² lower in r²SCAN+rVV10. Any faces with which it leaves its phase are passed over, so its faces needn't be those that it has at other thicknesses. The bare film that its change counts from is only metastable, 0.13 J/m² over one that has left the phase, in r²SCAN+rVV10."}]}]}